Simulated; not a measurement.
{"title": "Selective deposition: binding and first reactions of SnCl₄ [tin tetrachloride] on dried amorphous SiO₂, with strained, exposed Si and 1.4 free OH per nm²", "notation": "A star marks what is bound to the surface.", "series": [{"series": "Selective deposition: SnCl₄ [tin tetrachloride] on each surface", "what_changes": "the surface"}, {"series": "Selective deposition: each precursor on dried amorphous SiO₂, with strained, exposed Si and 1.4 free OH per nm²", "what_changes": "the precursor"}], "method": {"slab": "The slab was cut from a glass that the learned potential PET-MAD-S 1.6 quenched from the melt, and that r²SCAN+rVV10 relaxed to zero stress. Its lower part is held, and the cut bonds there are capped with H or OH. That potential chose which silanols to condense, and annealed the top, and r²SCAN+rVV10 then chose among several forms. For this record DFT relaxed all but the 34 held atoms of the slab's 95 (Si₂₉H₈O₅₈), in a periodic cell of 12.05 by 12.04 Å at 91° (1.45 nm²) that is 27.5 Å high.", "dft": "Plane-wave PAW DFT, with a cutoff of 540 eV (around which the plane waves fade out), the Γ point alone, Gaussian smearing of 0.01 eV and a dipole correction. Each gas is one molecule in a box, at the same cutoff. Structures were converged on r²SCAN+rVV10's own forces, to 0.03 eV/Å unless a doubt says otherwise, by our optimiser, in which a learned potential only chooses the next point. Each energy is then a single point with a search for lower electronic states, magnetic ones included. The values in HSE06-D3(BJ), optB88-vdW, rev-vdW-DF2 and ωB97M-V are such single points on r²SCAN+rVV10's structures, and not those methods' own minima or saddles.", "search_for_poses": "Poses of the whole molecule were proposed by the learned potential PET-MAD-S 1.6.0 and another learned potential, from 208 starts and by brief heating. DFT relaxed 6 of the lowest. The bound state is the lowest that stayed whole, of those and of the reactions' own starts, and a lower one may exist.", "search_for_reactions": "The sorts of reaction were chosen by rule, from the molecule's groups and the face's sites. Each was searched with the potential PET-MAD (PET-MAD-S 1.6, learned from r²SCAN without spin), with D3(BJ) added, from many docked starts at a few sites of each kind and from the lowest poses, by climbing from half-made bonds and by driving them. A second search with a learned potential proposed further paths. DFT followed the likeliest paths of the likeliest sorts, going by their tops and by how firmly their products are held. A product is its own path's, and a lower one may lie at another site. A saddle has a negative curvature in DFT, and was followed down on both sides. No barrier was searched for between the gas, the bound state and a path's own start. A lower path, or another reaction altogether, may exist.", "warnings": "The optimiser's points go through the program's interface for dynamics, which can warn of a trajectory's energy whenever the search jumps to an unrelated structure. A real change of electronic state at a given structure shows against its single point, and is then listed as a doubt.", "states": "All of these are r²SCAN+rVV10's, unless a key names another method. An atom's number is its place in the cell, and a bonded neighbour is any atom within about 1.3 times the sum of the covalent radii, which at a saddle can be a mere contact. Energies count from the surface before the step, with any arriving gas far away. An imaginary wavenumber is from DFT's curvature along a direction that the optimiser's model gave, so its size is a lower limit. A slab's gap and edges are those of the whole thin slab at its k-points, surface states and underside included, so they aren't the material's own. Where a molecule has no bound empty level, its LUMO is a state of its box. The dipole is the whole cell's, and is positive where its positive end is on top. Positions are those of the molecule and the atoms that hold it, with the vacuum along +z."}, "known_errors": ["This method's transition states missed our check against measurements: r²SCAN+rVV10 put 18 of 19, mostly of small molecules on silicon and metals, lower against the gas than experiments do, and was off by 0.38 eV on average (76% of their mean size, or 3.7 decades in a rate at 250 °C), and rev-vdW-DF2 by 0.30 eV (59%). A second check judged r²SCAN+rVV10's mean errors by pass marks that we fixed beforehand. Its measurements are mostly of small molecules, and its desorptions mostly of weakly bound ones, near 200 K. The 55 free-energy barriers to desorption from metals were 22% off, mostly too high, which passes, but is no better than guessing one value for all (rev-vdW-DF2 was 30% off, mostly too low, and misses). Without Au and Ag r²SCAN+rVV10's error is 32%, which would miss. The 31 on bare oxides and graphite were 18% off, which passes (rev-vdW-DF2 was 29% off, and misses). The 20 prefactors of desorption were 1.5 decades off, mostly too high, which only just passes, but is no better than guessing one value for all. The 16 free-energy barriers to a first reaction on metals were 26% off, mostly too low, which misses (rev-vdW-DF2 was 26% off, mostly too low, and misses). The 14 free-energy barriers to a layer's decomposition on metals were 51% off, mostly too high, which misses, and is no better than guessing one value for all (rev-vdW-DF2 was 50% off, and misses). The worst was four times too high, in a perfect layer that left its fragments no free site, and 3 more layers gave no value. The 10 chances that a precursor reacts at a collision were 4.2 decades off, too high in 8, which misses, and is no better than guessing one value for all (rev-vdW-DF2 was 4.0 decades off, too high in 8, and misses). About half of those references are our estimates from the dose that saturates a face, whereas the calculation is for its best site. The 12 chances that H₂ or CH₄ reacts at a collision with a metal were 1.6 decades off, too high in 12, which passes (rev-vdW-DF2 was 1.0 decades off, too high in 10, and passes). The 43 full layers' densities were 27% off, which misses. On metals the outcome was right for 42 of 43 molecules that react on heating, and 18 of 27 that leave whole, which misses. Another 5 of its slowest cases hadn't ended. No rate was checked for a precursor of Mo, Ru or Hf, on a native oxide, or for any precursor on a layer.", "In r²SCAN+rVV10, 39 bound states moved by 0.02 eV on average (1% of the binding), and by 0.2 eV at most. The tops of 34 fastest reactions moved by 0.11 eV (11% of the barrier): four were lower by 0.1 to 0.5 eV, and three were higher, the worst by 0.8 and 1.2 eV. Once a slower reaction's top fell by 0.5 eV, which made it the fastest. Both searches share their potentials and their rules for sites, so they can miss the same path.", "Outside the rates, energies are electronic ones, extrapolated to no smearing, with no zero-point, thermal or entropy terms and no spin–orbit coupling. They hold for this slab and coverage, and the slab's size wasn't varied for this case.", "The face is one ideal slab, without steps, defects or impurities other than any that its description names, and it carries one such molecule in each cell.", "These are calculated steps on ideal slabs, and no forecast of whether or where a film grows, even where the methods agree. A rule that we built on such steps called 22 of 50 published cases of selective deposition rightly (44%), where always saying “no selectivity” gets 25.", "The dried SiO₂ slab isn't in its lowest form. The values here count from the slab as it was prepared, unless they say otherwise."], "doubts": ["This is one patch of 1.5 nm² of one glass, whose sites differ from each other and from other patches'. It has strained small rings, and hollows about 5 Å deep. Its two silanols are a vicinal pair, with no hydrogen bond. One top Si is strongly flattened, and may be unusually reactive."], "binding": {"value": {"quantity": "adsorption energy, which is negative where it binds. With its sign turned it's the barrier to desorption, if none lies in the way of adsorption", "eV": {"r²SCAN+rVV10": -0.89, "HSE06-D3(BJ)": -0.97, "optB88-vdW": -0.94, "rev-vdW-DF2": -0.7, "ωB97M-V": -0.91}, "agreement": "The slab's 5 methods with dispersion agree on the sign, and span 0.27 eV, or 30% of r²SCAN+rVV10's value."}, "relaxed_poses_above_the_lowest_in_r²SCAN+rVV10_eV": "0.00 (it reacted), 0.07 (it reacted), 0.42, 0.56, 0.66, 0.73. These are the relaxations' own energies, before any search for a lower magnetic state.", "held_by": "1 bond between its Sn and the face's O and 2 hydrogen bonds between its Cl and the face's H", "shortest_distances_Å": {"its Sn to the face's O": 2.38, "its Cl to the face's H": 2.36}, "its_most_stretched_bond": "Sn–Cl, by 3%", "states": {"the surface alone": {"bonded_neighbours_Å": {"O91": "H92 0.96, Si72 1.62", "H95": "O94 0.96"}, "bader_charges_e": {"O91": -1.43, "H95": 0.61}, "gap_eV": {"r²SCAN+rVV10": 5.8, "HSE06-D3(BJ)": 6.91}, "band_edges_from_the_vacuum_eV": {"r²SCAN+rVV10": {"highest_filled": -8.0, "lowest_empty": -2.2}, "HSE06-D3(BJ)": {"highest_filled": -8.93, "lowest_empty": -2.02}}, "dipole_e_Å": -0.41}, "the free molecule": {"bonded_neighbours_Å": {"Sn96": "Cl100 2.30, Cl98 2.30, Cl99 2.30, Cl97 2.30", "Cl98": "Sn96 2.30"}, "bader_charges_e": {"Sn96": 2.08, "Cl98": -0.52}, "homo_lumo_gap_eV": {"r²SCAN+rVV10": 4.75, "HSE06-D3(BJ)": 5.72}}, "the bound molecule": {"bonded_neighbours_Å": {"O91": "H92 0.97, Si72 1.66, Sn96 2.38", "H95": "O94 0.96", "Sn96": "Cl100 2.30, Cl99 2.31, Cl97 2.33, Cl98 2.36, O91 2.38", "Cl98": "Sn96 2.36"}, "bader_charges_e": {"O91": -1.44, "H95": 0.62, "Sn96": 2.15, "Cl98": -0.58, "sum over the atoms from the gas": -0.01}, "gap_eV": {"r²SCAN+rVV10": 4.12, "HSE06-D3(BJ)": 5.29}, "dipole_e_Å": -0.56}}, "vibrations": {"method": "r²SCAN+rVV10, harmonic, with imaginary wavenumbers written as negative", "moving_atoms": "HCl4OSn", "zero_point_energy_less_the_reactants_eV": 0.03, "wavenumbers_per_cm": [3765, 996, 686, 395, 386, 362, 338, 335, 329, 239, 152, 140, 131, 116, 99, 73, 66, 54, 42, 34, 25]}, "positions_Å": "Si72 8.31 5.64 14.73; O91 7.26 6.59 15.61; H92 7.43 7.54 15.66; O94 -0.01 5.18 15.87; H95 0.87 5.31 16.25; Sn96 5.04 6.27 16.41; Cl97 5.34 8.57 16.55; Cl98 2.81 6.28 17.18; Cl99 4.73 5.19 14.39; Cl100 6.03 4.99 18.05"}, "reactions": [{"sort": "scission of its Sn–Cl bond", "equation": "SnCl₄ → SnCl₃* + Cl*, opening one of the face's Si–O bonds", "reacting_bonds": {"where_the_path's_search_began": "with the molecule's Sn brought to an O atom bonded to two Si, and its Cl to a Si atom bonded to four O, across the bond between those", "bonds_to_form": ["Sn96–O90", "Cl98–Si71"], "bonds_to_break": ["Sn96–Cl98", "O90–Si71"]}, "outcome": "One saddle was found on the path.", "doubts": ["Some of these results are doubtful; see the notes after them."], "values": [{"quantity": "barrier, from the bound molecule to the highest saddle", "eV": {"r²SCAN+rVV10": 0.61, "HSE06-D3(BJ)": 0.63, "optB88-vdW": 0.66, "rev-vdW-DF2": 0.61, "ωB97M-V": 0.6}, "agreement": "The slab's 5 methods with dispersion span 0.06 eV, or 10% of r²SCAN+rVV10's value."}, {"quantity": "energy of the highest saddle, from the reactants apart", "eV": {"r²SCAN+rVV10": -0.28, "HSE06-D3(BJ)": -0.33, "optB88-vdW": -0.28, "rev-vdW-DF2": -0.09, "ωB97M-V": -0.3}, "agreement": "The slab's 5 methods with dispersion agree on the sign, and span 0.24 eV, or 86% of r²SCAN+rVV10's value."}, {"quantity": "reaction energy with all the products on the surface, from the reactants apart", "eV": {"r²SCAN+rVV10": -2.51, "HSE06-D3(BJ)": -2.71, "optB88-vdW": -2.41, "rev-vdW-DF2": -2.14, "ωB97M-V": -2.46}, "agreement": "The slab's 5 methods with dispersion agree on the sign, and span 0.57 eV, or 23% of r²SCAN+rVV10's value."}], "notes": ["In the potential, 2 of the 25 paths that were found reached the product with no saddle."], "states": [{"state": "the path's start", "is": "a minimum", "energy_eV": -0.42, "lengths_Å": {"Sn96–O90": 3.67, "Cl98–Si71": 3.44, "Sn96–Cl98": 2.3, "O90–Si71": 1.75}, "bonded_neighbours_Å": {"Si71": "O78 1.68, O66 1.68, O65 1.71, O90 1.75, O50 2.04", "O90": "Si69 1.65, Si71 1.75", "Sn96": "Cl97 2.29, Cl99 2.29, Cl98 2.30, Cl100 2.30", "Cl98": "Sn96 2.30"}, "bader_charges_e": {"Si71": 3.32, "O90": -1.66, "Sn96": 2.08, "Cl98": -0.52, "sum over the atoms from the gas": 0.03}, "gap_eV": {"r²SCAN+rVV10": 3.42, "HSE06-D3(BJ)": 4.66}, "dipole_e_Å": -0.44, "other_bonds_since_the_reactants": "O50–Si71 formed"}, {"state": "the saddle", "is": "a saddle", "energy_eV": -0.28, "lengths_Å": {"Sn96–O90": 2.49, "Cl98–Si71": 2.9, "Sn96–Cl98": 2.33, "O90–Si71": 1.89}, "angles_deg": {"Cl98–Sn96–O90": 86, "Si71–O90–Sn96": 104, "Sn96–Cl98–Si71": 82, "O90–Si71–Cl98": 84}, "imaginary_wavenumber_per_cm": 25, "bonded_neighbours_Å": {"Si71": "O78 1.66, O66 1.66, O65 1.70, O90 1.89, O50 1.96", "O90": "Si69 1.68, Si71 1.89, Sn96 2.49", "Sn96": "Cl97 2.31, Cl100 2.32, Cl99 2.33, Cl98 2.33, O90 2.49", "Cl98": "Sn96 2.33"}, "bader_charges_e": {"Si71": 3.31, "O90": -1.62, "Sn96": 2.13, "Cl98": -0.54, "sum over the atoms from the gas": 0.0}, "gap_eV": {"r²SCAN+rVV10": 3.81, "HSE06-D3(BJ)": 4.94}, "dipole_e_Å": -0.87, "other_bonds_since_the_reactants": "O50–Si71 formed"}, {"state": "the path's end", "is": "a minimum", "energy_eV": -2.51, "lengths_Å": {"Sn96–O90": 1.93, "Cl98–Si71": 2.04, "Sn96–Cl98": 4.66, "O90–Si71": 3.67}, "bonded_neighbours_Å": {"Si71": "O65 1.61, O78 1.61, O66 1.63, Cl98 2.04", "O90": "Si69 1.62, Sn96 1.93", "Sn96": "O90 1.93, Cl99 2.29, Cl97 2.29, Cl100 2.30", "Cl98": "Si71 2.04"}, "bader_charges_e": {"Si71": 3.3, "O90": -1.46, "Sn96": 2.2, "Cl98": -0.79, "sum over the atoms from the gas": -0.14}, "gap_eV": {"r²SCAN+rVV10": 4.28, "HSE06-D3(BJ)": 5.53}, "dipole_e_Å": -0.35}], "positions_Å": {"the saddle": "O50 8.16 0.87 12.24; O65 10.45 1.68 13.36; O66 10.19 -0.68 13.72; Si69 6.15 0.02 14.32; Si71 9.21 0.66 13.88; O78 8.56 1.94 14.70; O90 7.78 -0.37 14.56; Sn96 8.62 -1.22 16.75; Cl97 6.57 -0.42 17.45; Cl98 10.29 0.39 16.57; Cl99 9.26 -2.26 18.73; Cl100 9.06 -3.00 15.33", "the path's end": "O65 10.85 2.02 13.36; O66 10.46 -0.57 13.87; Si69 6.03 -0.15 14.43; Si71 10.25 0.95 14.41; O78 8.73 1.42 14.68; O90 7.24 -1.07 14.98; Sn96 7.66 -1.73 16.75; Cl97 6.00 -3.14 17.49; Cl98 11.28 1.14 16.15; Cl99 7.98 0.03 18.18; Cl100 9.57 -2.98 16.49"}, "notes_on_the_results": {"doubts": ["Its top has no imaginary vibration among the atoms that were moved, so it's very flat, or needs more of the face to move."]}}, {"sort": "a reaction in which the face's Si–O bond parts", "equation": "SnCl₄ → SnCl₃* + Cl*", "reacting_bonds": {"where_the_path's_search_began": "as in a pose that reacted while it was relaxed", "bonds_to_form": ["Cl97–Si74"], "bonds_to_break": ["Si74–O77"], "pairs_that_the_search_drew_together": ["Sn96–O77"], "bonds_free_to_break_or_stay": ["Sn96–Cl97"]}, "outcome": "One saddle was found on the path.", "doubts": ["Some of these results are doubtful; see the notes after them."], "clusters": "A value “on a cluster” is the slab's in ωB97M-V, plus the named method's less ωB97M-V's on H6Cl4O4Si2Sn, which is cut from each structure around the reacting atoms, with H on its 6 cut bonds. A gas is its own cluster. Those runs are the DFT code's, all-electron and scalar-relativistic, with the functionals in x2c-TZVPPall with added diffuse functions, and with no counterpoise correction. CCSD(T) is on restricted Hartree–Fock orbitals, with a frozen core and frozen natural orbitals, in x2c-TZVPPall, and MP2 adds the step to x2c-QZVPPall with diffuse functions, without extrapolating. Whatever the cluster leaves out, such as most of a molecule's binding by dispersion, stays the hybrid's. As a test of the cut, the change from r²SCAN+rVV10 to ωB97M-V in the barrier differs by 0.02 eV between cluster and slab, or 5% of that value.", "values": [{"quantity": "barrier, from the bound molecule to the highest saddle", "eV": {"r²SCAN+rVV10": 0.61, "HSE06-D3(BJ)": 0.59, "optB88-vdW": 0.57, "rev-vdW-DF2": 0.54, "ωB97M-V": 0.63}, "agreement": "The slab's 5 methods with dispersion span 0.09 eV, or 15% of r²SCAN+rVV10's value."}, {"quantity": "energy of the highest saddle, from the reactants apart", "eV": {"r²SCAN+rVV10": -0.29, "CCSD(T) on a cluster": -0.14, "HSE06-D3(BJ)": -0.38, "optB88-vdW": -0.37, "rev-vdW-DF2": -0.15, "ωB97M-V": -0.27}, "agreement": "The slab's 5 methods with dispersion agree on the sign, and span 0.23 eV, or 79% of r²SCAN+rVV10's value."}, {"quantity": "reaction energy with all the products on the surface, from the reactants apart", "eV": {"r²SCAN+rVV10": -1.31, "CCSD(T) on a cluster": -1.3, "HSE06-D3(BJ)": -1.4, "optB88-vdW": -1.26, "rev-vdW-DF2": -1.0, "ωB97M-V": -1.32}, "agreement": "The slab's 5 methods with dispersion agree on the sign, and span 0.40 eV, or 31% of r²SCAN+rVV10's value."}], "states": [{"state": "the saddle", "is": "a saddle", "energy_eV": -0.29, "lengths_Å": {"Cl97–Si74": 2.52, "Si74–O77": 1.85, "Sn96–O77": 2.41, "Sn96–Cl97": 2.39}, "angles_deg": {"O77–Si74–Cl97": 76, "Sn96–Cl97–Si74": 87}, "imaginary_wavenumber_per_cm": 51, "bonded_neighbours_Å": {"Si74": "O78 1.64, O63 1.65, O93 1.65, O77 1.85, Cl97 2.52", "O77": "Si69 1.67, Si74 1.85, Sn96 2.41", "Sn96": "Cl99 2.30, Cl100 2.30, Cl98 2.32, Cl97 2.39, O77 2.41", "Cl97": "Sn96 2.39, Si74 2.52"}, "bader_charges_e": {"Si74": 3.28, "O77": -1.62, "Sn96": 2.14, "Cl97": -0.56, "sum over the atoms from the gas": 0.02}, "gap_eV": {"r²SCAN+rVV10": 3.94, "HSE06-D3(BJ)": 4.96}, "dipole_e_Å": -0.47}, {"state": "the path's end", "is": "a minimum", "energy_eV": -1.31, "lengths_Å": {"Cl97–Si74": 2.05, "Si74–O77": 3.07, "Sn96–O77": 1.95, "Sn96–Cl97": 3.08}, "bonded_neighbours_Å": {"Si74": "O93 1.62, O78 1.63, O63 1.64, Cl97 2.05", "O77": "Si69 1.61, Sn96 1.95", "Sn96": "O77 1.95, Cl98 2.30, Cl100 2.30, Cl99 2.32", "Cl97": "Si74 2.05"}, "bader_charges_e": {"Si74": 3.28, "O77": -1.48, "Sn96": 2.22, "Cl97": -0.77, "sum over the atoms from the gas": -0.13}, "gap_eV": {"r²SCAN+rVV10": 4.31, "HSE06-D3(BJ)": 5.36}, "dipole_e_Å": -0.62}], "notes_on_the_results": {"doubts": ["Its top has no imaginary vibration among the atoms that were moved, so it's very flat, or needs more of the face to move."]}}, {"sort": "exchange of its Cl with the face's O–H", "equation": "O–H* + SnCl₄ → O–SnCl₃* + HCl", "reacting_bonds": {"where_the_path's_search_began": "at an OH bonded to one Si, with that group's own hydrogen", "bonds_to_form": ["H92–Cl100", "Sn96–O91"], "bonds_to_break": ["O91–H92"], "bonds_free_to_break_or_stay": ["Sn96–Cl100"]}, "outcome": "One saddle was found on the path.", "values": [{"quantity": "barrier, from the bound molecule to the highest saddle", "eV": {"r²SCAN+rVV10": 1.02, "HSE06-D3(BJ)": 1.07, "optB88-vdW": 0.99, "rev-vdW-DF2": 0.93, "ωB97M-V": 1.18}, "agreement": "The slab's 5 methods with dispersion span 0.25 eV, or 25% of r²SCAN+rVV10's value."}, {"quantity": "energy of the highest saddle, from the reactants apart", "eV": {"r²SCAN+rVV10": 0.13, "HSE06-D3(BJ)": 0.1, "optB88-vdW": 0.04, "rev-vdW-DF2": 0.24, "ωB97M-V": 0.27}, "agreement": "The slab's 5 methods with dispersion agree on the sign, and span 0.23 eV, or 177% of r²SCAN+rVV10's value."}, {"quantity": "reaction energy with all the products on the surface, from the reactants apart", "eV": {"r²SCAN+rVV10": -0.13, "HSE06-D3(BJ)": -0.28, "optB88-vdW": -0.3, "rev-vdW-DF2": -0.06, "ωB97M-V": -0.16}, "agreement": "The slab's 5 methods with dispersion agree on the sign, and span 0.24 eV, or 185% of r²SCAN+rVV10's value."}, {"quantity": "reaction energy with the by-product in the gas, from the reactants apart", "eV": {"r²SCAN+rVV10": 0.16, "HSE06-D3(BJ)": 0.05, "optB88-vdW": 0.04, "rev-vdW-DF2": 0.22, "ωB97M-V": 0.12}, "agreement": "The slab's 5 methods with dispersion agree on the sign, and span 0.18 eV, or 112% of r²SCAN+rVV10's value."}, {"quantity": "desorption energy of the by-product, which includes the surface's relaxation afterwards, with no barrier searched for", "eV": {"r²SCAN+rVV10": 0.29, "HSE06-D3(BJ)": 0.33, "optB88-vdW": 0.35, "rev-vdW-DF2": 0.28, "ωB97M-V": 0.28}, "agreement": "The slab's 5 methods with dispersion agree on the sign, and span 0.07 eV, or 24% of r²SCAN+rVV10's value."}], "states": [{"state": "the saddle", "is": "a saddle", "energy_eV": 0.13, "lengths_Å": {"H92–Cl100": 1.45, "Sn96–O91": 2.03, "O91–H92": 1.34, "Sn96–Cl100": 2.8}, "angles_deg": {"O91–H92–Cl100": 147, "Sn96–Cl100–H92": 59, "H92–O91–Sn96": 89, "Cl100–Sn96–O91": 65}, "imaginary_wavenumber_per_cm": 371, "bonded_neighbours_Å": {"O91": "Si72 1.65, Sn96 2.03", "H92": "Cl100 1.45", "Sn96": "O91 2.03, Cl98 2.30, Cl97 2.30, Cl99 2.33, Cl100 2.80", "Cl100": "H92 1.45, Sn96 2.80"}, "bader_charges_e": {"O91": -1.43, "H92": 0.5, "Sn96": 2.19, "Cl100": -0.52}, "gap_eV": {"r²SCAN+rVV10": 3.96, "HSE06-D3(BJ)": 5.17}, "dipole_e_Å": -0.47}, {"state": "the path's end", "is": "a minimum", "energy_eV": -0.13, "lengths_Å": {"H92–Cl100": 1.3, "Sn96–O91": 1.95, "O91–H92": 1.9, "Sn96–Cl100": 4.42}, "bonded_neighbours_Å": {"O91": "Si72 1.63, Sn96 1.95", "H92": "Cl100 1.30", "Sn96": "O91 1.95, Cl97 2.29, Cl98 2.29, Cl99 2.30", "Cl100": "H92 1.30"}, "bader_charges_e": {"O91": -1.46, "H92": 0.35, "Sn96": 2.2, "Cl100": -0.37}, "gap_eV": {"r²SCAN+rVV10": 4.0, "HSE06-D3(BJ)": 5.04}, "dipole_e_Å": -0.42}, {"state": "the surface after the step", "is": "a minimum", "lengths_Å": {"Sn96–O91": 1.94}, "bonded_neighbours_Å": {"O91": "Si72 1.62, Sn96 1.94", "Sn96": "O91 1.94, Cl97 2.29, Cl98 2.30, Cl99 2.30"}, "bader_charges_e": {"O91": -1.45, "Sn96": 2.21}, "gap_eV": {"r²SCAN+rVV10": 4.17, "HSE06-D3(BJ)": 5.42}, "band_edges_from_the_vacuum_eV": {"r²SCAN+rVV10": {"highest_filled": -7.9, "lowest_empty": -3.73}, "HSE06-D3(BJ)": {"highest_filled": -8.82, "lowest_empty": -3.4}}, "dipole_e_Å": -0.34}]}], "rates": {"about": "Rates are by transition-state theory, from each named method's energies on r²SCAN+rVV10's structures, with a value for each temperature. The spread is the range of the methods' logarithms. rev-vdW-DF2 and optB88-vdW are close kin, so their agreement shows little. Gases are ideal, with their translation, rigid rotation, symmetry number and spin. Calculated vibrations are r²SCAN+rVV10's harmonic ones, of the whole molecule and of the surface's light atoms that it engages. A small imaginary one counts as real, and any under 50 cm⁻¹ is raised to that. Estimated vibrations come from a rule of ours, which turns a gas's rigid motions into soft vibrations and is fitted to calculated ones, so their prefactors are only typical ones. On 919 calculated states, most of them outside that fit, it misses the free energy's thermal part by 12% on average (about 13-fold in a rate at 280 °C), and by far more with bulky ligands, so it's shifted to match a like calculated state where there is one. Every site is taken to cover 0.2 nm², to match the calculated one, to ignore its neighbours and to trap each molecule that strikes it while it's empty. Desorption follows from that by detailed balance. “At once” marks a constant over kT/h, about 10¹³ s⁻¹, where this theory fails and no spread is given. A reaction's rate is how fast an unreacted site is converted for good, if that were its only reaction. A product can fall back until its by-product leaves, or until a further step uses it up, which is assumed to take a second. Only the time that a site spends unreacted is counted, so a rate can exceed that step's. The rate includes the wait for a molecule, so it can't exceed the collisions, and methods that all reach that limit may still differ on the barrier. Tunnelling, other conformers and a weakly bound molecule's free gliding are left out, so the spread isn't the whole error. These are single steps on an ideal face, and not rates of growth.", "celsius": [150, 250, 350, 450], "gas_pressure_Pa": 10, "log10_collisions_with_a_site_per_second": [4.2, 4.2, 4.1, 4.1], "the_whole_molecule": {"vibrations": "calculated", "entropy_of_adsorption_J_per_mol_K_at_250_C_and_1_bar": -172, "desorption": {"log10_prefactor_per_second_at_250_C": 16.9, "arrhenius_activation_energy_eV_at_250_C": {"r²SCAN+rVV10": 0.78, "rev-vdW-DF2": 0.58, "optB88-vdW": 0.83, "HSE06-D3(BJ)": 0.85, "ωB97M-V": 0.79}, "log10_rate_constant_per_second": {"r²SCAN+rVV10": [7.6, 9.4, 10.6, 11.4], "rev-vdW-DF2": [10.0, 11.3, 12.2, 12.8], "optB88-vdW": [7.0, 9.0, 10.2, 11.1], "HSE06-D3(BJ)": [6.8, 8.7, 10.0, 10.9], "ωB97M-V": [7.5, 9.3, 10.5, 11.4], "spread": [3.2, 2.6, 2.2, 1.9]}}, "log10_share_of_sites_taken_if_it_did_not_react": {"r²SCAN+rVV10": [-3.4, -5.3, -6.5, -7.4], "rev-vdW-DF2": [-5.8, -7.2, -8.1, -8.7], "optB88-vdW": [-2.8, -4.8, -6.1, -7.0], "HSE06-D3(BJ)": [-2.6, -4.6, -5.9, -6.9], "ωB97M-V": [-3.3, -5.1, -6.4, -7.3], "spread": [3.2, 2.6, 2.2, 1.8]}}, "reactions": [{"equation": "SnCl₄ → SnCl₃* + Cl*, opening one of the face's Si–O bonds", "vibrations": "calculated and estimated", "over_its_transition_state_from_the_bound_molecule": {"log10_prefactor_per_second_at_250_C": 13.1, "arrhenius_activation_energy_eV_at_250_C": {"r²SCAN+rVV10": 0.66, "rev-vdW-DF2": 0.65, "optB88-vdW": 0.7, "HSE06-D3(BJ)": 0.68, "ωB97M-V": 0.65}, "log10_rate_constant_per_second": {"r²SCAN+rVV10": [5.3, 6.8, 7.8, 8.6], "rev-vdW-DF2": [5.4, 6.9, 7.9, 8.6], "optB88-vdW": [4.8, 6.4, 7.5, 8.3], "HSE06-D3(BJ)": [5.1, 6.6, 7.7, 8.4], "ωB97M-V": [5.4, 6.9, 7.9, 8.6], "spread": [0.6, 0.5, 0.4, 0.3]}}, "log10_reverse_rate_constant_per_second": {"r²SCAN+rVV10": [-14.1, -9.0, -5.5, -2.9], "rev-vdW-DF2": [-12.0, -7.3, -4.0, -1.7], "optB88-vdW": [-12.9, -8.0, -4.6, -2.2], "HSE06-D3(BJ)": [-15.9, -10.4, -6.7, -4.0], "ωB97M-V": [-13.3, -8.3, -4.9, -2.4], "spread": [3.9, 3.1, 2.7, 2.3]}, "log10_chance_that_a_colliding_molecule_reacts_before_it_leaves": {"r²SCAN+rVV10": [-2.3, -2.6, -2.8, -2.9], "rev-vdW-DF2": [-4.6, -4.4, -4.3, -4.2], "optB88-vdW": [-2.3, -2.6, -2.8, -2.9], "HSE06-D3(BJ)": [-1.7, -2.1, -2.4, -2.5], "ωB97M-V": [-2.0, -2.4, -2.6, -2.7], "spread": [2.9, 2.3, 1.9, 1.7]}, "log10_rate_per_site_per_second_if_it_were_the_only_reaction": {"r²SCAN+rVV10": [1.9, 1.5, 1.3, 1.2], "rev-vdW-DF2": [-0.4, -0.3, -0.2, -0.1], "optB88-vdW": [1.9, 1.6, 1.4, 1.2], "HSE06-D3(BJ)": [2.5, 2.0, 1.8, 1.6], "ωB97M-V": [2.2, 1.8, 1.5, 1.4], "spread": [2.9, 2.3, 2.0, 1.7]}}, {"equation": "SnCl₄ → SnCl₃* + Cl*", "note": "By r²SCAN+rVV10 at 150 °C its product mostly falls back, so its rate rests on the assumed further step, and would be higher if that is quicker.", "vibrations": "calculated and estimated", "over_its_transition_state_from_the_bound_molecule": {"log10_prefactor_per_second_at_250_C": 13.1, "log10_rate_constant_per_second": {"r²SCAN+rVV10": [5.4, 6.9, 7.9, 8.6], "rev-vdW-DF2": [6.2, 7.5, 8.4, 9.1], "optB88-vdW": [5.9, 7.2, 8.2, 8.9], "HSE06-D3(BJ)": [5.6, 7.0, 8.0, 8.7], "ωB97M-V": [5.1, 6.6, 7.7, 8.4], "spread": [1.1, 0.9, 0.7, 0.7]}}, "log10_rate_per_site_per_second_if_it_were_the_only_reaction": {"r²SCAN+rVV10": [1.4, -1.2, -3.1, -4.4], "rev-vdW-DF2": [-2.1, -4.2, -5.6, -6.6], "optB88-vdW": [1.0, -1.7, -3.5, -4.8], "HSE06-D3(BJ)": [2.5, -0.3, -2.3, -3.8], "ωB97M-V": [1.5, -1.1, -3.0, -4.3], "spread": [4.6, 3.9, 3.3, 2.8]}}, {"equation": "O–H* + SnCl₄ → O–SnCl₃* + HCl", "vibrations": "calculated and estimated", "over_its_transition_state_from_the_bound_molecule": {"log10_prefactor_per_second_at_250_C": 13.1, "log10_rate_constant_per_second": {"r²SCAN+rVV10": [1.1, 3.4, 5.0, 6.1], "rev-vdW-DF2": [2.2, 4.2, 5.7, 6.7], "optB88-vdW": [1.5, 3.7, 5.2, 6.4], "HSE06-D3(BJ)": [0.5, 2.9, 4.6, 5.8], "ωB97M-V": [-0.7, 1.9, 3.7, 5.0], "spread": [2.9, 2.3, 2.0, 1.7]}}, "log10_rate_per_site_per_second_if_it_were_the_only_reaction": {"r²SCAN+rVV10": [-2.3, -1.9, -1.5, -1.2], "rev-vdW-DF2": [-3.6, -2.9, -2.4, -2.0], "optB88-vdW": [-1.3, -1.1, -0.9, -0.7], "HSE06-D3(BJ)": [-2.0, -1.6, -1.3, -1.1], "ωB97M-V": [-4.0, -3.2, -2.7, -2.2], "spread": [2.7, 2.1, 1.8, 1.5]}}]}, "run_times": ["placing of the adsorbate's starts, by geometry alone: 2 s on 4 vCPUs (Intel Xeon).", "relaxations with a learned potential, and not DFT, 2 runs (100 atoms): 2 to 29 s each on one shared H100.", "anneals by molecular dynamics, and relaxations with a learned potential, and not DFT, 5 runs (98 to 100 atoms): 22 to 90 s each on one shared H100.", "search for poses with the learned potential PET-MAD-S 1.6.0 and D3 (100 atoms): 1,154 s on 16 vCPUs (AMD EPYC).", "r²SCAN+rVV10 relaxation, with the learned potential PET-MAD choosing the steps, 12 runs (95 to 100 atoms): 44 to 203 s each on 16 vCPUs (AMD EPYC, Intel Xeon).", "r²SCAN+rVV10 single point, with a search for lower electronic states, 19 runs (95 to 100 atoms): 45 to 153 s each on 16 vCPUs (AMD EPYC, Intel Xeon).", "r²SCAN+rVV10 relaxation of a molecule in the DFT code, with the learned potential PET-MAD choosing the steps, 2 runs (2 to 5 atoms): 23 to 49 s each on 8 vCPUs (AMD EPYC, Intel Xeon).", "r²SCAN+rVV10 single point of a molecule in the DFT code, with a search for lower electronic states, 2 runs (2 to 5 atoms): 30 to 51 s each on 8 vCPUs (AMD EPYC, Intel Xeon).", "search for the step's paths with the learned potential PET-MAD and D3(BJ), 2 runs (100 atoms): 2,322 to 2,332 s each on 16 vCPUs (AMD EPYC).", "first guesses at the step's saddles with the learned potential PET-MAD and D3(BJ), 2 runs (100 atoms): 387 to 397 s each on 16 vCPUs (AMD EPYC).", "searches for saddles and their ends with a learned potential, and not DFT, 6 runs (100 atoms): 25 to 180 s each on one shared H100.", "turning groups about their bonds, with no energies, 2 runs: 2 to 4 s each on 4 vCPUs (AMD EPYC, Intel Xeon).", "checks of the proposed structures with the learned potential PET-MAD and D3(BJ), 2 runs (100 atoms): 123 to 187 s each on 8 vCPUs (AMD EPYC).", "r²SCAN+rVV10 search for saddles and their ends in the DFT code, with the learned potential PET-MAD choosing the steps, 4 runs (100 atoms): 447 to 1,172 s each on 32 vCPUs (AMD EPYC, Intel Xeon).", "rev-vdW-DF2 single point of a molecule in the DFT code, with a search for lower electronic states, 2 runs (2 to 5 atoms): 34 to 49 s each on 8 vCPUs (Intel Xeon).", "optB88-vdW single point of a molecule in the DFT code, with a search for lower electronic states, 2 runs (2 to 5 atoms): 34 to 54 s each on 8 vCPUs (Intel Xeon).", "HSE06-D3(BJ) single point of a molecule in the DFT code, with a search for lower electronic states, 2 runs (2 to 5 atoms): 30 to 63 s each on 8 vCPUs (Intel Xeon).", "ωB97M-V single point of a molecule in the DFT code, with a search for lower electronic states, 2 runs (2 to 5 atoms): 103 to 151 s each on 8 vCPUs (Intel Xeon).", "rev-vdW-DF2 single point, with a search for lower electronic states, 2 runs (95 to 100 atoms): 39 to 44 s each on 16 vCPUs (AMD EPYC).", "optB88-vdW single point, with a search for lower electronic states, 2 runs (95 to 100 atoms): 43 to 100 s each on 16 vCPUs (Intel Xeon).", "HSE06-D3(BJ) single point, with a search for lower electronic states, 2 runs (95 to 100 atoms): 151 to 733 s each on 16 vCPUs (AMD EPYC, Intel Xeon).", "ωB97M-V single point, with a search for lower electronic states, 2 runs (95 to 100 atoms): 758 to 1,075 s each on 16 vCPUs (AMD EPYC, Intel Xeon).", "rev-vdW-DF2 single points on 3 structures in the DFT code, with a search for lower electronic states, 3 runs (100 atoms): 105 to 298 s each on 16 vCPUs (AMD EPYC, Intel Xeon).", "optB88-vdW single points on 3 structures in the DFT code, with a search for lower electronic states, 3 runs (100 atoms): 113 to 329 s each on 16 vCPUs (AMD EPYC, Intel Xeon).", "HSE06-D3(BJ) single points on 3 structures in the DFT code, with a search for lower electronic states, 3 runs (100 atoms): 706 to 878 s each on 16 vCPUs (Intel Xeon).", "ωB97M-V single points on 3 structures in the DFT code, with a search for lower electronic states, 3 runs (100 atoms): 1,412 to 3,724 s each on 16 vCPUs (AMD EPYC, Intel Xeon).", "rev-vdW-DF2 single points on 4 structures in the DFT code, with a search for lower electronic states (100 atoms): 128 s on 16 vCPUs (AMD EPYC).", "optB88-vdW single points on 4 structures in the DFT code, with a search for lower electronic states (100 atoms): 288 s on 16 vCPUs (Intel Xeon).", "HSE06-D3(BJ) single points on 4 structures in the DFT code, with a search for lower electronic states (100 atoms): 1,553 s on 16 vCPUs (Intel Xeon).", "ωB97M-V single points on 4 structures in the DFT code, with a search for lower electronic states (100 atoms): 6,691 s on 16 vCPUs (Intel Xeon).", "r²SCAN+rVV10 force constants by finite differences in the DFT code, 10 runs (95 to 100 atoms): 98 to 1,190 s each on 16 vCPUs (AMD EPYC, Intel Xeon).", "r²SCAN+rVV10 force constants by finite differences in the DFT code (5 atoms): 278 s on 8 vCPUs (Intel Xeon).", "single points of a molecule or a capped cluster in HSE06-D3(BJ), ωB97M-V, r²SCAN+rVV10, in a triple-zeta basis, in the DFT code, 5 runs (5 to 17 atoms): 15 to 48 s each on 8 vCPUs (Intel Xeon).", "CCSD(T) of a molecule or a capped cluster in a triple-zeta basis, with MP2 in a quadruple-zeta one, in the DFT code, 2 runs (5 to 12 atoms): 26 to 29 s each on 16 vCPUs (AMD EPYC).", "CCSD(T) of a molecule or a capped cluster in a triple-zeta basis, with MP2 in a quadruple-zeta one, in the DFT code, 3 runs (17 atoms): 107 to 270 s each on 32 vCPUs (Intel Xeon)."]}